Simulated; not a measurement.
{"formula": "Ra4Nb3VO12", "space_group": "Im-3m", "property": "magnetic ground state among collinear orders", "method": {"name": "r²SCAN+U (U = 1 eV on V)", "program": "dft", "known_error": "On oxides and halides with a U in our tests, it told rightly whether a magnet has a net moment or is an antiferromagnet in 158 of 184, missed measured ordered moments by 0.3 μB on average, and gave an order to 10 of 11 that really have none."}, "notes": ["The moments are spins alone, and a site's is that within a sphere whose radius is about 0.4 of its atom's shortest bond.", "The values with spin–orbit coupling rest on a further run, with no atom moved and the spins started along c. All the others leave it out.", "Nearly all the compounds of Ra from which the hull is built are copies of like elements' compounds, so a missing competing phase is likelier than usual."], "caution": "Some of these results are doubtful; see the notes after them.", "values": {"magnetic_order": "ferromagnetic", "kind_of_order_is_decided_in_this_method": true, "net_moment_μB_per_formula_unit": 2.0, "magnetisation_T": 0.082, "site_moments_μB": {"Nb": -0.09, "V": 2.06}, "spin_polarisation_at_fermi_level_percent": -100, "whole_band_gap_of_the_insulating_spin_eV": 1.15, "with_spin_orbit": {"sizes_of_spin_moments_μB": {"V": 2.06}, "net_spin_moment_μB_per_formula_unit": 2.0}, "without_it_on_the_same_k_points": {"sizes_of_spin_moments_μB": {"V": 2.06}, "net_spin_moment_μB_per_formula_unit": 2.0}, "list_of_orders": [{"order": "parallel spins", "energy_meV_per_magnetic_atom": 0}, {"order": "spins opposed in all of the V–V pairs at 7.17 Å", "energy_meV_per_magnetic_atom": 9.5}, {"order": "spins opposed in 1/4 of the V–V pairs at 7.17 Å", "energy_meV_per_magnetic_atom": 43}, {"order": "spins opposed in half of the V–V pairs at 7.17 Å", "energy_meV_per_magnetic_atom": 133}]}, "structure": {"cell": {"a": 8.285}, "sites": [["Ra", "8c", 0.25, 0.25, 0.25], ["Nb", "6b", 0, 0.5, 0.5], ["V", "2a", 0, 0, 0], ["O", "12d", 0.25, 0, 0.5], ["O", "12e", 0.2611, 0, 0]], "relaxed_in": "r²SCAN+U (U = 1 eV on V)", "starting_structure": "a guess, made by putting other elements into another crystal's structure, with its cell estimated from like compounds, by learned potentials and a fit to DFT's volumes"}, "ground_state": {"method": "r²SCAN+U", "program": "dft", "energy_above_hull_meV_per_atom": 17}, "notes_on_the_results": {"notes": ["By their coarse meshes of k-points, the list's energies can be several meV off.", "The polarisation is averaged over about 0.1 eV, and is negative since it favours the minority spin.", "This is the lowest state found from nine collinear starts. The list's distances and energies, per V, are from rougher runs with fewer k-points, on the structure relaxed from parallel spins. With the full k-points, and relaxed only where that promised a gain, the best other state lies 8.5 meV per V higher. The list leaves out the state without moments, which lies at +1920.", "The V ions lie on a symmetry axis and, by a rough count from the net moment, may have their d level partly filled. Uniform strains that split it led to no clearly lower state, but no run started from a Jahn–Teller distortion that alternates from ion to ion. So r²SCAN+U could have missed a gap that needs such a distortion, or an order of the orbitals or charges.", "The electrons with a U may settle in several states, and this is the lowest that a search found in this cell.", "The ground state's Fermi level lies about 0.4 eV above a gap of about 0.3 eV, with 1 electron between them for every 20 atoms. It is a half-metal, with its gap in the majority spin.", "The crystal comes out as a metal with its U, which suits insulators: a U favours moments, and an order of charges or orbitals that would open a gap can be missed."]}}